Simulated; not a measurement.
{"formula": "Ag2PuBr6", "space_group": "P2_1/c", "property": "Bader charges", "method": {"name": "r²SCAN+rVV10, with Bader's analysis of the density", "program": "our DFT code", "known_error": "In our tests on over 100 crystals, our DFT code's and VASP's mean charges of an element differed by 0.01 e in the median, and by about 0.3 e at most, in perchlorates, where our DFT code's match a calculation with all the electrons."}, "notes": ["A Bader charge is not an oxidation state: in a salt it's usually smaller, and in an alloy it also counts how the atoms share the space.", "Our own script averages the atoms' charges, and gives any maximum of the density on a bond between two like atoms of a non-metal or metalloid to those atoms.", "The values leave out spin–orbit coupling.", "The remaining notes are on the crystal's structure and ground state.", "A partly filled 5f shell has several states in r²SCAN, and a calculation can end in one that is up to 0.1 eV per atom above the lowest, with another gap and another ranking of the magnetic orders.", "r²SCAN puts the filled 5f levels of plutonium too high and the empty ones too low, so the real gap may be much wider than r²SCAN's, as it was by 1.5 to 2 eV in our tests of three dioxides.", "The ground state's two gaps alone don't show whether spin–orbit coupling has inverted the bands.", "r²SCAN+rVV10 can choose the wrong magnetic order, or give one to a crystal that really has none."], "caution": "The crystal's structure or ground state is in some doubt; see the notes after the results.", "structure": {"cell": {"a": 6.619, "b": 7.371, "c": 12.543, "beta": 122.51}, "sites": [["Ag", "4e", 0.3189, 0.1326, 0.8363], ["Pu", "2a", 0, 0, 0], ["Br", "4e", 0.1001, 0.1732, 0.4329], ["Br", "4e", 0.2388, 0.7002, 0.4134], ["Br", "4e", 0.4061, 0.044, 0.2432]], "relaxed_in": "r²SCAN+rVV10", "starting_structure": "a calculated one from the Alexandria database"}, "values": {"mean_charges_e": {"Ag": 0.54, "Pu": 2.04, "Br": -0.52}, "mean_basin_volumes_Å3": {"Ag": 20.8, "Pu": 19.1, "Br": 32.9}}, "ground_state": {"method": "r²SCAN+rVV10", "program": "our DFT code", "energy_above_hull_meV_per_atom": 19, "magnetic_order": "ferromagnetic"}, "notes_on_the_results": {"notes": ["The remaining notes are on the crystal's structure and ground state.", "The crystal's relaxation moved far from the starting structure.", "The crystal's strongest bonds, judged by their lengths, formed chains before its relaxation, and now form a three-dimensional network.", "The ground state's moments on plutonium are the spins alone, without the orbital moments that spin–orbit coupling brings. The real moments on plutonium, and their order, may be quite different, or they may vanish."]}, "run_times": {"this_property": ["Our DFT code, r²SCAN+rVV10 single point with Bader charges (18 atoms, 96 k-points, spin-polarised): 6.9 min on 16 vCPUs (AMD EPYC)."]}}